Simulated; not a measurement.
{"formula": "NaCdInBr6", "space_group": "P312", "property": "relaxed structure and formation energy", "method": {"name": "r²SCAN+rVV10", "program": "dft"}, "notes": ["A learned potential took the relaxation's first steps, and DFT finished it. No distortion of lower symmetry was looked for, except any that an order of spins or orbitals brings, so the crystal may be unstable against one.", "The hull is built from a list of measured and predicted phases of these elements, in the same method. Most of those were relaxed by a learned potential and then loosely by DFT, which in a few left the potential's cell as it was.", "The formation energy is relative to bcc Na, hcp Cd, fcc In and solid Br₂.", "Our list of phases has no other structure of this formula, so none was compared.", "The gap of a halide in r²SCAN+rVV10 is typically 25 to 35% too narrow, by our tests."], "values": {"formation_energy_eV_per_atom": -1.182, "energy_above_hull_meV_per_atom": 15, "cohesive_energy_eV_per_atom": 2.74, "band_gap_eV": 2.9, "gap_is_direct": false, "least_direct_gap_eV": 2.94, "density_g_per_cm3": 4.55, "volume_Å3_per_atom": 29.61, "magnetic_order": "none", "dimensions_of_bonding": 3, "is_polar": false, "nearest_neighbours_Å": {"In–Br": 2.69, "Cd–Br": 2.76, "Na–Br": 2.96}, "neighbours": {"Na": "6 Br at 2.96 Å [NaBr₆ octahedron]", "Cd": "6 Br at 2.76 Å [CdBr₆ octahedron, angles 85 to 93°]", "In": "6 Br at 2.69 Å [InBr₆ octahedron]", "Br": "1 In at 2.69 Å, 1 Cd at 2.76 Å and 1 Na at 2.96 Å"}, "shortest_distances_of_other_pairs_Å": {"Cd–In": 3.99}, "lowest_mixture_of_other_formulas": [{"formula": "InBr3", "space_group": "C2/m", "share_of_atoms": 0.444, "formation_energy_eV_per_atom": -1.007, "structure_is_from": "the Materials Project"}, {"formula": "CdBr2", "space_group": "P6_3mc", "share_of_atoms": 0.333, "formation_energy_eV_per_atom": -1.048, "structure_is_from": "the Materials Project"}, {"formula": "NaBr", "space_group": "Fm-3m", "share_of_atoms": 0.222, "formation_energy_eV_per_atom": -1.8, "structure_is_from": "the Materials Project"}], "energy_above_that_mixture_meV_per_atom": 15}, "structure": {"cell": {"a": 6.912, "c": 6.44}, "sites": [["Na", "1a", 0, 0, 0], ["Cd", "1d", "1/3", "2/3", 0.5], ["In", "1f", "2/3", "1/3", 0.5], ["Br", "6l", 0.3576, 0.0083, 0.7419]], "relaxed_in": "r²SCAN+rVV10", "before_relaxation": {"source": "a calculated one from the Alexandria database", "space_group": "P312", "cell": {"a": 7.067, "c": 6.672}, "sites": [["Na", "1a", 0, 0, 0], ["Cd", "1d", "1/3", "2/3", 0.5], ["In", "1f", "2/3", "1/3", 0.5], ["Br", "6l", 0.3619, 0.0092, 0.7361]]}}, "notes_on_the_results": {"notes": ["Through its 6 Br, Na shares corners with 6 Cd and 6 In. Through its 6 Br, Cd shares edges with 3 In, and corners with 6 Na. Through its 6 Br, In shares edges with 3 Cd, and corners with 6 Na.", "No moments survive from a start with parallel spins.", "The band gap is indirect, from a point near k = (0.13, 0.13, 0.29) to Γ. The least direct gap lies at Γ. Here k is in the reciprocal axes of the conventional cell."], "on_the_method": {"known_error": "On compounds with a large volume per atom in our tests, it missed measured formation enthalpies by 0.06 eV per atom and volumes by 1.7% on average. Its competing phases and elements may have used any of our builds. Put on one zero, their energies agreed within 0.13 meV per atom in nine of ten, but about one magnetic run in fifty ended in another state."}}, "run_times": {"relaxation_and_ground_state": ["The learned potential PET-MAD, first guess at the structure, which DFT may not use (9 atoms): 11 s on 4 vCPUs (AMD EPYC).", "r²SCAN+rVV10 single point, 2 runs (9 atoms): 9 s (150 k-points) and 13 s (4×4×4 k-mesh, spin-polarised) on 4 vCPUs (AMD EPYC).", "r²SCAN+rVV10 relaxation (9 atoms, 4×4×4 k-mesh, 6 steps): 12 s on 4 vCPUs (AMD EPYC).", "r²SCAN+rVV10 single point with band energies, 3 runs (9 atoms, 4×4×4 k-mesh): from 9 s (bands at 12 k-points) to 12 s (bands at 28 k-points) on 4 vCPUs, summing to 31 s.", "Together these used 5.1 vCPU-minutes."]}}